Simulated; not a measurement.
{"formula": "LaCu2InO4", "space_group": "P-3m1", "property": "orbital make-up of the electronic states", "method": {"name": "r²SCAN, with Löwdin's projections of the states", "program": "our DFT code", "known_error": "In our tests on 61 crystals, our DFT code and VASP agreed within 0.05 eV on a centre and 1 point on a share nine times in ten, but another choice of orbitals often changes a share by 10 to 60% of itself, and typically moves a centre by 0.1 eV, or by 0.3 for an early metal's d and 0.7 for a metal's p."}, "notes": ["Our DFT code projects the states on free atoms' orbitals, made orthogonal by Löwdin's method, and our own script averages over energy, so counts and shares are approximate.", "A shell's centre is the mean energy of the middle 80% of its filled states, over all its element's atoms, and its marks are the means around their 10% and 90% points. Its count includes its share of the bonds, so a formally empty shell has one too.", "What a shell has below the lowest energy that is counted, as in the 2s bands of N, O and F, is left out, so its count can be short.", "Energies are from the valence-band top, and states are counted down to −12 eV, or −17 for In 5s. A shell may have gaps between its marks, so its centre is a mean and needn't be a level. Weight in a distant band can pull a mark far out, and the centre too.", "The shares of the highest filled and the lowest empty state are means over any states that are degenerate with them. Those within 0.3 eV can differ, since a flatter band nearby can outweigh that state.", "The rest of the states lies in shells that aren't named, such as most elements' outer s, or in no orbital, as between the atoms. Most metals' empty p shells aren't projected on, so their neighbours' counts and shares take in part of that weight.", "The d shell of La is wide enough to take in part of the neighbours' states, so its weight in the filled states can be too high.", "The f shell of La is empty in the free atom, so its count is mixed in from other states, and its weight in the filled states depends much on the projection.", "These states are calculated without spin–orbit coupling, which would split In 5p.", "The remaining notes are on the crystal's structure and ground state.", "r²SCAN binds monovalent Cu in oxides too weakly against divalent Cu and the metal, by about 0.1 eV for each Cu atom in our test against measurement. So it makes Cu₂O unstable against CuO and Cu, though the real one is stable.", "r²SCAN puts Cu's and Ag's filled d levels too high, so such a compound's gap is typically 0.8 to 1.5 eV too narrow, and can close."], "structure": {"cell": {"a": 3.607, "c": 11.379}, "sites": [["La", "1a", 0, 0, 0], ["Cu", "2d", "1/3", "2/3", 0.2604], ["In", "1b", 0, 0, 0.5], ["O", "2d", "1/3", "2/3", 0.1021], ["O", "2d", "1/3", "2/3", 0.4196]], "relaxed_in": "r²SCAN", "starting_structure": "a calculated one from the Open Quantum Materials Database"}, "values": {"filled_shells": {"La 5d": {"electrons_per_atom": 1.2, "centre_eV": -3.49, "lower_mark_eV": -5.0, "upper_mark_eV": -0.7}, "La 4f": {"electrons_per_atom": 0.3, "centre_eV": -2.45, "lower_mark_eV": -4.3, "upper_mark_eV": -0.3}, "Cu 3d": {"electrons_per_atom": 9.6, "centre_eV": -0.99, "lower_mark_eV": -3.2, "upper_mark_eV": -0.3}, "In 5s": {"electrons_per_atom": 0.6, "centre_eV": -5.86, "lower_mark_eV": -6.4, "upper_mark_eV": -2.2}, "In 5p": {"electrons_per_atom": 0.8, "centre_eV": -3.97, "lower_mark_eV": -5.5, "upper_mark_eV": -1.2}, "O 2p": {"electrons_per_atom": 4.9, "centre_eV": -3.59, "lower_mark_eV": -5.5, "upper_mark_eV": -1.4}}, "shares_within_0.3_eV_of_the_valence_band_top_percent": {"Cu 3d": 67, "O 2p": 22, "La 5d": 1, "La 4f": 1, "the rest": 9}, "shares_within_0.3_eV_of_the_conduction_band_bottom_percent": {"In 5s": 44, "Cu 3d": 19, "O 2p": 9, "In 5p": 2, "La 5d": 1, "the rest": 24}, "shares_of_the_highest_filled_state_percent": {"Cu 3d": 67, "O 2p": 15, "the rest": 17}, "shares_of_the_lowest_empty_state_percent": {"In 5s": 47, "Cu 3d": 21, "O 2p": 5, "La 5d": 2, "the rest": 26}}, "ground_state": {"method": "r²SCAN", "program": "our DFT code", "energy_above_hull_meV_per_atom": 131, "magnetic_order": "none"}, "run_times": {"this_property": ["Our DFT code, r²SCAN single point with density of states (8 atoms, 243 k-points, 1,620-point k-mesh for the density of states): 10 s on 16 vCPUs (AMD EPYC)."]}}